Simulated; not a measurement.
{"formula": "IrCuSn4", "space_group": "I4_1/amd", "property": "orbital make-up of the electronic states", "method": {"name": "r²SCAN, with Löwdin's projections of the states", "program": "our DFT code", "known_error": "In our tests on 61 crystals, our DFT code and VASP agreed within 0.05 eV on a centre and 1 point on a share nine times in ten, but another choice of orbitals often changes a share by 10 to 60% of itself, and typically moves a centre by 0.1 eV, or by 0.3 for an early metal's d and 0.7 for a metal's p."}, "notes": ["Our DFT code projects the states on free atoms' orbitals, made orthogonal by Löwdin's method, and our own script averages over energy, so counts and shares are approximate.", "A shell's centre is the mean energy of the middle 80% of its filled states, over all its element's atoms, and its marks are the means around their 10% and 90% points. Its count includes its share of the bonds, so a formally empty shell has one too.", "Energies are from the Fermi level, and states are counted down to −12 eV, or −17 for Sn 5s and Sn 5p. A shell may have gaps between its marks, so its centre is a mean and needn't be a level. Weight in a distant band can pull a mark far out, and the centre too.", "Densities of states are of both spins, and are converged to about 5%, except beside narrow peaks and in dips. Those at the Fermi level are averaged over about 0.1 eV, so beside a steep edge they take in its tail.", "The rest of the states lies in shells that aren't named, such as most elements' outer s, or in no orbital, as between the atoms. Most metals' empty p shells aren't projected on, so their neighbours' counts and shares take in part of that weight.", "These states are calculated without spin–orbit coupling, which would split Ir 5d and Sn 5p.", "The remaining notes are on the crystal's structure and ground state.", "r²SCAN puts grey tin, the reference for Sn, about 0.1 eV per atom too far below white tin, the metal (against the real difference in Mehl et al., arXiv:2010.07168). So a metal's formation energy can be about 0.1 eV too high for each Sn atom, as our fit to measured intermetallics also finds, with a wide scatter. That changes its energy above the hull only where elemental Sn is a competing phase."], "values": {"filled_shells": {"Ir 5d": {"electrons_per_atom": 8.2, "centre_eV": -3.01, "lower_mark_eV": -5.3, "upper_mark_eV": -1.3}, "Cu 3d": {"electrons_per_atom": 9.7, "centre_eV": -3.8, "lower_mark_eV": -4.5, "upper_mark_eV": -3.0}, "Sn 5s": {"electrons_per_atom": 1.5, "centre_eV": -7.64, "lower_mark_eV": -10.5, "upper_mark_eV": -2.1}, "Sn 5p": {"electrons_per_atom": 2.6, "centre_eV": -3.93, "lower_mark_eV": -8.4, "upper_mark_eV": -0.9}}, "states_at_the_fermi_level_per_eV_per_atom": 0.29, "mean_states_per_eV_per_atom_in_ranges_from_the_fermi_level": {"−1.5 to 0 eV": 0.4, "−0.3 to 0 eV": 0.35, "0 to 0.3 eV": 0.28, "0 to 1.5 eV": 0.41}, "shares_at_the_fermi_level_percent": {"Sn 5p": 49, "Ir 5d": 20, "Sn 5s": 19, "Cu 3d": 5, "the rest": 7}, "states_at_the_fermi_level_per_eV_per_atom_of_its_element": {"Ir 5d": 0.34, "Cu 3d": 0.092, "Sn 5s": 0.08, "Sn 5p": 0.21}}, "structure": {"origin_choice": 2, "cell": {"a": 6.368, "c": 12.831}, "sites": [["Ir", "4a", 0, 0.75, 0.125], ["Cu", "4b", 0, 0.25, 0.375], ["Sn", "16f", 0.2513, 0, 0]], "relaxed_in": "r²SCAN", "starting_structure": "a calculated one from the Alexandria database"}, "ground_state": {"method": "r²SCAN", "program": "our DFT code", "energy_above_hull_meV_per_atom": 46, "magnetic_order": "none"}, "notes_on_the_results": {"notes": ["Within 1.5 eV of the Fermi level the density of states, per eV and atom and averaged over about 0.1 eV, is highest (0.65) at +0.85 eV. It stays above half of that from +0.28 to +1.38 eV. Within 1.5 eV of the Fermi level it is lowest (0.25) at the upper end of that range."]}, "run_times": {"this_property": ["Our DFT code, r²SCAN single point with density of states (12 atoms, 6×6×6 k-mesh, 12×12×12 k-mesh for the density of states): 44 s on 16 vCPUs (Intel Xeon)."]}}